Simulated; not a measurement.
{"material": "amorphous SiO₂/largely crystalline HfO₂ with an oxide layer of 75% Ba and 25% V", "family": "dipole layers between amorphous silica and largely crystalline hafnia", "design": {"dopant": "V", "codopant": "Ba", "share": 75}, "added_cations_1e14_per_cm2": {"Ba": 5.44, "V": 1.81}, "method": "Learned potentials made this structure. NEP89 quenched the two films, and PET-MAD relaxed them, and then, with every mass set to 25 u, melted the middle of the stack at 5000 K, held it at 3200 K for 4.5 ps, cooled it to 1400 K in 9 ps and then to 100 K, and relaxed it. r²SCAN at 500 eV (PAW, Γ point, dipole correction) then relaxed it for up to 12 steps, towards 0.12 eV/Å. Atoms tagged 0 stayed where the potentials put them, and those tagged 2 moved as one body. The undoped stacks' and crystalline oxides' values were calculated beforehand in the DFT code, with the same PAW files. A threshold shift is the vacuum step of a blank, which is the same stack with a layer of HfO₂, less this stack's.", "check_against_measurements": "This method missed its check: for six elements, differences between mean shifts were 0.32 V off, where 0.25 was allowed and predicting no change gives 0.44. That supports a large change's direction, and not its size. The other quantities are unchecked. No measured shift was compared for Ba. No measured shift was compared for V.", "limits": "There is no silicon channel, gate metal or fixed charge, and the layer was put at the interface by hand. The potentials have no explicit long-range electrostatics. PET-MAD's energies favour large dipoles more than r²SCAN's do, so it probably exaggerates differences between layers. The slab's free faces can set its gap. The melt's height is fixed by an assumed volume for each oxide, which the added thickness mostly repeats.", "note": "This is one small glass. Its step scatters from glass to glass by 0.6 to 1.2 V, depending on the layer, so only the mean of many is a prediction. A state's shares are as the DFT code divides it among the atoms, and another division would give other shares.", "zero_of_the_shifts": "The blank only adds HfO₂ to HfO₂, which should shift nothing, yet its vacuum step lies 0.26 ± 0.05 V from that of the stack with no layer, for an unknown cause. So the zero of these shifts is unsure by about that much, and those from the blank were mostly more negative than the measured ones.", "threshold_shift_of_all_cells_V": {"mean": -1.229, "standard_error": 0.091, "cells": 128, "mean_from_the_stack_with_no_layer": -0.965}, "r2SCAN": {"vacuum_step_hafnia_less_silica_eV": 0.261, "slab_gap_eV": 2.711, "highest_filled_state_shares": {"O": 0.94, "Si": 0.0, "Hf": 0.05, "V": 0.0, "Ba": 0.0}, "lowest_empty_state_shares": {"O": 0.27, "Si": 0.0, "Hf": 0.03, "V": 0.69, "Ba": 0.01}, "threshold_shift_V": -1.277, "largest_force_left_eV_per_angstrom": 0.085, "dopants": {"Ba": {"effective_coordination_number": 5.8, "oxygen_bond_angstrom": 2.719, "share_of_its_oxygens_on_Si": 0.31, "share_of_its_oxygens_on_Hf": 0.76}, "V": {"effective_coordination_number": 3.85, "oxygen_bond_angstrom": 1.727, "share_of_its_oxygens_on_Si": 0.12, "share_of_its_oxygens_on_Hf": 0.62}}, "Si_O_Si_bridges": 43, "oxygens_on_one_Si": 10, "O_O_bonds": 0}, "structure_from_the_learned_potentials": {"cell_angstrom": [10.5, 10.5, 30.0], "elements": "O Si O O O Si Si Si Si O O Si O O O O Si O O O O O O Si O Si O O O O O Si O O O O Si O O Si O O Si O Si Si O O O Si Si Si Si O Si Si O Si O O O Si Si O O O O O O O O O O Hf O O O Hf Hf Hf O O O Hf O O O O Hf Hf Hf Hf O Hf Hf O O O O O Hf Hf O O O Hf Hf Hf O O O O O O O Hf O O O O O O O Hf O O Hf Hf Hf O O Hf O O O O Hf O O O O O O Hf O O V Ba Ba Ba O Ba Ba O O O O V O O O Ba O", "tags": "1001110111111100000110001101011101111010101110000101000111010000011100012222111221212111111121221122212122212222111211122112121221112211221122121111111111111111111", "positions_angstrom": [[4.494, 7.872, 14.008], [4.524, 10.298, 5.933], [1.972, 4.996, 6.479], [3.255, 0.142, 9.681], [1.15, 4.577, 12.299], [4.24, 3.144, 11.983], [3.104, 3.962, 7.049], [7.473, 5.301, 12.833], [4.837, 6.791, 12.879], [0.741, 8.345, 10.616], [8.294, 6.624, 12.991], [0.716, 9.401, 11.881], [3.065, 2.254, 11.216], [7.71, 4.743, 11.218], [4.598, 0.019, 7.571], [3.506, 0.895, 5.27], [0.924, 6.164, 6.944], [7.426, 4.479, 6.326], [9.435, 8.549, 8.643], [1.897, 5.526, 14.591], [7.086, 0.181, 12.04], [1.912, 10.171, 6.874], [0.801, 6.593, 8.513], [9.848, 1.529, 6.277], [1.577, 8.912, 13.155], [7.721, 3.724, 15.43], [3.828, 8.836, 5.709], [9.331, 1.804, 11.956], [4.62, 3.964, 6.382], [3.487, 3.796, 13.228], [4.701, 6.38, 9.452], [10.391, 7.518, 9.506], [3.237, 8.404, 8.227], [5.449, 2.172, 12.435], [6.179, 3.3, 15.564], [3.386, 6.198, 12.394], [2.993, 0.656, 11.158], [7.57, 10.186, 7.526], [7.985, 5.066, 16.345], [2.565, 8.672, 6.753], [9.637, 9.708, 12.181], [9.697, 3.078, 6.684], [5.662, 0.584, 12.73], [5.585, 7.558, 11.633], [5.76, 7.433, 10.054], [2.15, 1.126, 6.153], [9.974, 0.565, 7.59], [9.91, 5.659, 6.56], [6.497, 2.114, 6.913], [4.722, 4.786, 9.336], [7.138, 0.727, 6.342], [8.657, 0.423, 11.552], [8.919, 4.444, 7.032], [8.658, 4.427, 8.65], [4.135, 9.626, 8.856], [8.176, 5.555, 9.893], [5.44, 8.933, 9.509], [2.435, 5.087, 13.148], [6.092, 4.233, 8.528], [1.442, 0.318, 11.459], [2.488, 2.455, 7.048], [8.942, 10.105, 8.408], [6.124, 3.7, 6.985], [1.508, 7.546, 6.27], [8.492, 1.073, 5.498], [7.172, 6.787, 9.526], [8.709, 0.232, 9.895], [9.558, 6.334, 10.243], [3.309, 4.565, 8.514], [6.03, 0.002, 5.397], [0.724, 1.404, 5.42], [4.736, 4.109, 10.784], [3.554, 2.682, 22.912], [5.304, 3.798, 23.194], [0.057, 5.209, 22.712], [5.297, 5.169, 24.663], [1.508, 6.62, 21.074], [7.491, 0.279, 19.612], [7.183, 7.605, 20.533], [7.056, 1.216, 24.303], [7.054, 10.459, 22.721], [10.42, 1.178, 19.552], [1.802, 10.419, 24.675], [7.092, 3.907, 20.144], [7.051, 7.933, 22.904], [5.886, 3.977, 18.169], [1.746, 9.683, 21.09], [2.984, 1.316, 20.55], [3.376, 9.656, 14.182], [3.683, 9.903, 20.031], [10.345, 5.414, 20.667], [3.416, 6.704, 20.797], [3.542, 5.209, 22.712], [9.575, 1.754, 17.66], [8.807, 3.797, 23.197], [8.8, 5.172, 24.664], [7.818, 2.216, 19.313], [5.321, 3.403, 20.984], [8.809, 10.42, 24.673], [5.304, 10.42, 24.677], [5.301, 9.05, 23.204], [2.731, 0.833, 16.827], [3.551, 10.458, 22.72], [3.33, 9.397, 16.104], [0.056, 2.682, 22.914], [3.547, 6.46, 24.297], [1.804, 3.8, 23.2], [3.478, 3.253, 20.001], [0.055, 10.46, 22.716], [0.05, 7.934, 22.907], [5.308, 2.362, 24.723], [1.796, 7.613, 24.727], [8.888, 3.949, 21.142], [3.296, 2.558, 18.197], [5.584, 10.452, 19.34], [3.555, 1.213, 24.303], [4.152, 10.467, 12.085], [9.054, 6.848, 20.813], [3.216, 8.017, 19.372], [1.806, 2.362, 24.73], [5.302, 7.61, 24.725], [0.654, 1.107, 16.746], [8.642, 2.46, 15.911], [7.049, 6.463, 24.293], [0.661, 5.642, 18.809], [7.046, 5.208, 22.708], [6.744, 5.952, 17.808], [8.802, 9.05, 23.2], [0.056, 1.211, 24.304], [1.622, 3.427, 21.035], [7.338, 7.818, 18.567], [1.065, 1.211, 21.073], [7.058, 2.683, 22.91], [8.797, 7.612, 24.724], [5.389, 6.814, 16.836], [3.506, 5.209, 19.576], [1.8, 9.05, 23.2], [3.549, 7.933, 22.913], [5.392, 10.487, 14.179], [3.747, 3.904, 16.134], [1.8, 5.17, 24.674], [8.805, 2.363, 24.73], [8.348, 9.378, 20.788], [0.05, 6.464, 24.297], [8.645, 5.018, 18.82], [2.553, 10.281, 18.466], [4.941, 3.066, 16.828], [5.989, 9.366, 16.611], [0.53, 2.577, 14.39], [0.303, 8.622, 19.203], [5.87, 5.529, 13.154], [2.94, 6.301, 16.954], [0.237, 3.248, 10.481], [4.762, 1.341, 16.643], [6.382, 5.828, 19.924], [10.5, 3.737, 17.088], [8.027, 4.105, 13.85], [9.934, 5.24, 17.622], [10.178, 6.65, 16.71], [8.412, 0.072, 17.884], [5.224, 8.364, 21.099], [10.302, 7.047, 14.165], [2.505, 0.906, 14.686]]}, "structure_after_r2SCAN": {"cell_angstrom": [10.5, 10.5, 30.0], "elements": "O Si O O O Si Si Si Si O O Si O O O O Si O O O O O O Si O Si O O O O O Si O O O O Si O O Si O O Si O Si Si O O O Si Si Si Si O Si Si O Si O O O Si Si O O O O O O O O O O Hf O O O Hf Hf Hf O O O Hf O O O O Hf Hf Hf Hf O Hf Hf O O O O O Hf Hf O O O Hf Hf Hf O O O O O O O Hf O O O O O O O Hf O O Hf Hf Hf O O Hf O O O O Hf O O O O O O Hf O O V Ba Ba Ba O Ba Ba O O O O V O O O Ba O", "tags": "1001110111111100000110001101011101111010101110000101000111010000011100012222111221212111111121221122212122212222111211122112121221112211221122121111111111111111111", "positions_angstrom": [[4.603, 7.725, 14.001], [4.524, 10.298, 5.933], [1.972, 4.996, 6.479], [3.217, 0.148, 9.633], [1.186, 4.577, 12.241], [4.254, 3.079, 11.967], [3.104, 3.962, 7.049], [7.509, 5.171, 12.808], [4.909, 6.679, 12.842], [0.786, 8.327, 10.569], [8.307, 6.498, 13.038], [0.73, 9.333, 11.866], [3.059, 2.205, 11.215], [7.749, 4.692, 11.172], [4.598, 0.019, 7.571], [3.506, 0.895, 5.27], [0.924, 6.164, 6.944], [7.426, 4.479, 6.326], [9.435, 8.549, 8.643], [1.968, 5.5, 14.535], [7.107, 0.118, 11.991], [1.912, 10.171, 6.874], [0.801, 6.593, 8.513], [9.848, 1.529, 6.277], [1.588, 8.783, 13.109], [7.758, 3.458, 15.292], [3.828, 8.836, 5.709], [9.362, 1.723, 11.988], [4.62, 3.964, 6.382], [3.499, 3.747, 13.198], [4.702, 6.357, 9.47], [10.391, 7.516, 9.498], [3.237, 8.404, 8.227], [5.444, 2.082, 12.403], [6.2, 3.084, 15.405], [3.451, 6.136, 12.319], [2.988, 0.611, 11.138], [7.57, 10.186, 7.526], [8.063, 4.778, 16.222], [2.565, 8.672, 6.753], [9.646, 9.624, 12.14], [9.697, 3.078, 6.684], [5.669, 0.488, 12.667], [5.663, 7.495, 11.629], [5.772, 7.412, 10.047], [2.15, 1.126, 6.153], [9.974, 0.565, 7.59], [9.91, 5.659, 6.56], [6.497, 2.114, 6.913], [4.72, 4.764, 9.343], [7.138, 0.727, 6.342], [8.68, 0.364, 11.551], [8.919, 4.444, 7.032], [8.658, 4.427, 8.65], [4.135, 9.626, 8.856], [8.182, 5.554, 9.879], [5.426, 8.917, 9.518], [2.476, 5.057, 13.09], [6.092, 4.233, 8.528], [1.454, 0.255, 11.474], [2.488, 2.455, 7.048], [8.942, 10.105, 8.408], [6.124, 3.7, 6.985], [1.508, 7.546, 6.27], [8.492, 1.073, 5.498], [7.175, 6.771, 9.484], [8.731, 0.234, 9.887], [9.549, 6.349, 10.242], [3.309, 4.565, 8.514], [6.03, 0.002, 5.397], [0.724, 1.404, 5.42], [4.752, 4.03, 10.757], [3.549, 2.29, 22.761], [5.299, 3.407, 23.042], [0.052, 4.817, 22.56], [5.292, 4.778, 24.511], [1.493, 6.247, 20.952], [7.488, -0.105, 19.362], [7.174, 7.269, 20.385], [7.052, 0.824, 24.152], [7.049, 10.067, 22.57], [10.448, 0.843, 19.388], [1.798, 10.027, 24.524], [7.095, 3.536, 19.993], [7.046, 7.541, 22.753], [5.946, 3.645, 18.018], [1.746, 9.304, 20.933], [3.007, 0.927, 20.412], [3.413, 9.489, 14.099], [3.694, 9.521, 19.884], [10.305, 5.057, 20.53], [3.389, 6.331, 20.686], [3.537, 4.818, 22.561], [9.593, 1.435, 17.514], [8.802, 3.405, 23.045], [8.795, 4.78, 24.512], [7.834, 1.84, 19.15], [5.341, 3.018, 20.839], [8.804, 10.028, 24.522], [5.299, 10.028, 24.525], [5.296, 8.658, 23.052], [2.772, 0.577, 16.778], [3.546, 10.066, 22.568], [3.37, 9.17, 15.988], [0.051, 2.29, 22.763], [3.542, 6.069, 24.146], [1.799, 3.408, 23.049], [3.485, 2.867, 19.91], [0.05, 10.068, 22.564], [0.045, 7.542, 22.756], [5.303, 1.97, 24.572], [1.791, 7.221, 24.576], [8.882, 3.572, 20.989], [3.343, 2.194, 18.091], [5.583, 10.062, 19.109], [3.55, 0.821, 24.152], [4.181, 10.383, 11.98], [9.038, 6.504, 20.686], [3.201, 7.628, 19.236], [1.802, 1.97, 24.579], [5.297, 7.218, 24.574], [0.702, 0.842, 16.613], [8.672, 2.186, 15.745], [7.044, 6.071, 24.141], [0.69, 5.297, 18.698], [7.042, 4.816, 22.556], [6.782, 5.618, 17.672], [8.797, 8.658, 23.048], [0.051, 0.819, 24.152], [1.625, 3.023, 20.895], [7.355, 7.482, 18.416], [1.073, 0.828, 20.928], [7.053, 2.291, 22.758], [8.792, 7.22, 24.573], [5.428, 6.451, 16.685], [3.518, 4.827, 19.48], [1.795, 8.658, 23.049], [3.544, 7.541, 22.762], [5.413, 10.334, 14.083], [3.709, 3.553, 16.035], [1.796, 4.778, 24.523], [8.8, 1.971, 24.579], [8.335, 9.046, 20.586], [0.045, 6.072, 24.146], [8.695, 4.659, 18.69], [2.548, 9.931, 18.333], [4.978, 2.763, 16.679], [6.046, 8.973, 16.369], [0.675, 2.452, 14.391], [0.29, 8.258, 19.075], [5.9, 5.386, 13.081], [2.983, 5.999, 16.934], [0.148, 3.238, 10.532], [4.842, 1.056, 16.509], [6.425, 5.477, 19.781], [10.537, 3.45, 16.918], [8.057, 3.913, 13.728], [9.969, 4.939, 17.5], [10.199, 6.398, 16.649], [8.458, -0.253, 17.64], [5.216, 8.025, 20.945], [10.349, 6.942, 14.176], [2.591, 0.733, 14.6]]}, "run_times": ["melt and quench of 2 cells with the learned potential PET-MAD, 64 runs (163 atoms): 2,195 to 5,053 s each on 4 vCPUs (AMD EPYC, Intel Xeon).", "r²SCAN relaxation, 128 runs (163 atoms): 127 to 901 s each on 16 vCPUs (AMD EPYC, Intel Xeon).", "HSE06 single point, 4 runs (163 atoms): 440 to 866 s each on 16 vCPUs (AMD EPYC, Intel Xeon)."]}